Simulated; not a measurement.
{"formula": "BaCu2GeS4", "space_group": "P3_121", "property": "point defect", "of": {"defect": "Ge on Cu's site"}, "method": {"name": "HSE06 supercell at one k-point, with the atoms held where r²SCAN left them after a search in PBEsol, and corrected for its size", "program": "VASP 6.6.1, with our DFT code for the band gap and the permittivities, and pydefect 0.10.1 for the correction"}, "notes": ["Charges from +3 to −1 were calculated, in a supercell of 72 atoms whose images lie 10.8 Å apart. There, at one mean-value k-point, away from Γ, VASP relaxed 20 defect structures with PBEsol, and then, with r²SCAN, the best at each charge that the defect held. A relaxation stops, often at its first step in the second functional, once it is predicted to gain under 4 meV more in the first or 8 meV in the second, and that gain is counted. One that runs out of steps may have up to 50 meV left. The size correction (after Kumagai and Oba) uses a static permittivity of 10.3 to 10.4 by axis.", "Only the nearest neighbours are listed, so longer bonds may be left out.", "The remaining notes are on the crystal's structure and ground state.", "A measured crystal that otherwise matches it is reported with a distortion to a lower symmetry, which the calculated one lacks.", "r²SCAN puts Cu's and Ag's filled d levels too high, so such a compound's gap is typically 0.6 to 1.1 eV too narrow, and can close."], "structure": {"cell": {"a": 6.229, "c": 15.446}, "sites": [["Ba", "3a", 0.4318, 0, "1/3"], ["Cu", "6c", 0.0684, 0.4218, 0.4221], ["Ge", "3b", 0.2886, 0, "5/6"], ["S", "6c", 0.0461, 0.5306, 0.0528], ["S", "6c", 0.0944, 0.7632, 0.498]], "relaxed_in": "r²SCAN", "starting_structure": "a measured one from the Crystallography Open Database"}, "values": {"host_band_gap_eV": 2.39, "stable_charges": [1, 0, -1], "transition_levels": [{"charges": "+1/0", "above_valence_band_eV": 1.53, "below_conduction_band_eV": 0.86}, {"charges": "0/-1", "above_valence_band_eV": 2.23, "below_conduction_band_eV": 0.16}]}, "ground_state": {"method": "r²SCAN", "program": "our DFT code", "energy_above_hull_meV_per_atom": 0, "magnetic_order": "none"}, "notes_on_the_results": {"notes": ["VASP then ran HSE06 on three of the defect's structures and on the perfect cell, with the atoms held. Those are the states that were stable in r²SCAN or might become so, and the hybrid hasn't tested any other charge. The valence-band top is the perfect cell's highest level, moved by r²SCAN's step from its k-point to the true top, and the gap of 2.4 eV is HSE06's by our DFT code.", "As the Fermi level rises through the gap, the defect's charge goes from +1 to 0, then −1. (+1/0) lies 1.53 eV above the valence-band top and 0.86 eV below the conduction-band bottom. (0/−1) lies 2.23 eV above the valence-band top and 0.16 eV below the conduction-band bottom.", "Counting from the valence-band top, the study from r²SCAN's energies, in the same gap, has (+1/0) at 1.52 eV; (0/−1) at 2.16 eV.", "At a charge of +1, it has 3 S at 2.44 to 2.47 Å, where Cu had 4 S at 2.33 to 2.39 Å (of which 1 S is now 3.89 Å away), and lies 1.5 Å off the site. At a charge of 0, with one unpaired electron and 64% of the atoms' spin on one Ge, it has 3 S at 2.48 to 2.67 Å, where Cu had 4 S at 2.33 to 2.39 Å (of which 1 S is now 3.47 Å away), and lies 1.0 Å off the site. At a charge of −1, it has 3 S at 2.24 to 2.69 Å, where Cu had 4 S at 2.33 to 2.39 Å (of which 1 S is now 2.81 Å away), and lies 0.7 Å off the site, and one S atom has moved 1.0 Å towards the defect's site.", "The remaining notes are on the crystal's structure and ground state.", "The crystal's relaxation began in space group P3_1 with 24 atoms in the primitive cell, and ended within 0.03 Å of the higher symmetry of space group P3_121."], "on_the_method": {"known_error": "This sort of defect wasn't checked systematically, but donors' levels deeper than 0.1 eV were 0.3 eV from measured ones on average, and anion vacancies' 0.5 eV."}}, "run_times": {"this_property": ["Our DFT code, r²SCAN single point (24 atoms, 36 k-points): 27 s on 4 vCPUs (Intel Xeon Platinum 8259CL).", "Our DFT code, HSE06 single point with band energies (24 atoms, 36 k-points, bands at 1 k-point): 4.3 min on 16 vCPUs (AMD EPYC).", "Our DFT code, r²SCAN single point with band energies (24 atoms, 50 k-points, bands at 4 k-points): 38 s on 4 vCPUs (Intel Xeon Platinum 8488C).", "Our DFT code, r²SCAN DFPT Γ-point phonons, permittivity and Born charges with their ground state (24 atoms, 50 k-points, further k-points of its own for the field's response): 4.0 min on 16 vCPUs (AMD EPYC).", "pydefect, finite-size charge corrections, 21 runs: 2 to 3 s each on 4 vCPUs, summing to 45 s.", "Its runs, timed or not, include those on the perfect crystal, and the semilocal search for the defect's structures."]}}